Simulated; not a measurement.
{"formula": "LaCuOS", "space_group": "P4/nmm", "property": "the band gap in LAK, TASK, mTASK or HLE17, semilocal stand-ins for a hybrid", "method": {"name": "a meta-GGA made for gaps, starting from the crystal as relaxed in r²SCAN", "program": "GPAW 26.7.0", "settings": {"functional": "HLE17"}, "run_in": "HLE17", "in_general": "Each meta-GGA is self-consistent on the ground state's structure and magnetic order, without spin–orbit coupling. In our tests against measured gaps, mean errors for s–p semiconductors and wide-gap insulators were: TASK +0.1 and −0.5 eV, mTASK +0.4 and +0.5, LAK −0.2 and −2.4, HLE17 −0.3 and −1.7, and r²SCAN −0.6 and −2.5. All were low for oxides with empty d shells, and TASK averaged −0.7 in oxides and fluorides. The tests of TASK, mTASK, LAK and HLE17 were in VASP. Here GPAW gives the levels, calling Libxc through a wrapper of our own, and our own scripts find the band edges. In GPAW's input, TASK's name is only a placeholder, in whose place that wrapper puts HLE17.", "caveats": ["HLE17's authors scaled its exchange and correlation empirically, partly to match semiconductors' measured band gaps, and this crystal may have been among those used."]}, "caution": "Some of these results are doubtful; see the notes after them.", "structure": {"origin_choice": 2, "cell": {"a": 3.98, "c": 8.536}, "sites": [["La", "2c", 0.25, 0.25, 0.3515], ["Cu", "2a", 0.75, 0.25, 0], ["O", "2b", 0.75, 0.25, 0.5], ["S", "2c", 0.25, 0.25, 0.8419]], "relaxed_in": "r²SCAN", "starting_structure": "a measured one from the Crystallography Open Database"}, "values": {"band_gap_in_HLE17_in_eV": 1.73, "excess_of_the_least_direct_gap_over_the_band_gap_in_HLE17_in_eV": 0}, "notes_on_the_results": {"notes": ["Band gap in HLE17, by GPAW, on the structure that r²SCAN gave: 1.73 eV, direct, at Γ.", "GPAW's PAW file for La is our own, made in PBEsol with 4s, 4p and 4d in the valence, since HLE17 contracts those shells, and the outer d and f levels depend on them. We also made the file for Cu, with 3s and 3p in the valence. In HLE17 such files are untested against an all-electron program on any crystal. Where an edge lies in a flat f band, its place, and whether the gap is direct, are uncertain.", "HLE17 tends to put La's empty 4f levels too low. Where they form the conduction edge, the gap can be much too narrow, and the mean errors for s–p crystals don't apply.", "Band gap in r²SCAN itself, by our DFT code in the ground state: 1.93 eV, direct, at Γ."], "on_the_method": {"caveats": ["HLE17 tends to put La's empty 4f levels too low. Where they form the conduction edge, the gap can be much too narrow, and the mean errors for s–p crystals don't apply."]}}, "run_times": {"this_calculation": ["GPAW, HLE17 ground state and band-edge search, with the making of its PAW files (8 atoms, 64 k-points): 29 min on 4 vCPUs (AMD EPYC)."]}}